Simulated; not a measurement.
{"material": "ZrNi₂Ga on AlN(000-1)", "family": "contacts to nitride semiconductors", "design": {"semiconductor": "AlN", "face": "(000-1)", "contact": "ZrNi2Ga"}, "name": "ZrNi₂Ga on AlN(000-1)", "semiconductor": "AlN", "semiconductor_face": "(000-1)", "contact": "ZrNi2Ga", "contact_structure": "relaxed from COD 1522464", "contact_space_group": "Fm-3m", "spin": "none, so any magnetic order is left out", "terminating_element": null, "segregated_element": null, "method": "Periodic cells of alternating semiconductor and contact, each with two interfaces and its own orientation of the contact, which takes the strain. The learned potential PET-MAD chose each cell's endings and arrangement. Our DFT code then relaxed all but the semiconductor's middle in r²SCAN (PAW, 480 eV). A barrier joins r²SCAN's Fermi level to the bulk's HSE06 band edges through the electrostatic potential in that middle, with spin–orbit coupling in the valence edge. It is the named face's, and the interface energy is the mean of that face's and the opposite one's. The interface energy is against the bulk semiconductor and the strained contact, whose strain energy is the learned potential's, at the chemical potentials given, which are in the middle of any range that is left free, and against the pure element for any added atoms. That with no reservoir has each cell at the potentials that favour it least, of those that the two crystals allow. A relaxation has settled once its forces are under 0.12 eV/Å and the next step promises under 0.03 eV, or once they are under 0.35 eV/Å and two steps have gained under 0.03 eV.", "check_against_measurements": {"summary": "This method failed its comparison with measurements on such contacts. Against published electron barriers of 13 contacts on GaN and AlN, it was 1.16 eV off (root mean square), though studies of n-type and p-type layers differ by more than that among themselves. Within one study, the difference between two contacts was 1.00 eV off, which is worse than the 0.42 eV of predicting none. AlGaN₂, BN, most compounds and interface energies are unchecked. That comparison came before the search was made to favour stoichiometric faces, and a rerun of most of its cases was still worse than predicting none. The calculated gaps of GaN and AlN are 3.15 and 5.61 eV, against a measured 3.43 (Liu et al., MRS Proceedings) and 6.02 (Physical Review B 82, 075208, 2010). So these values are this method's, and aren't known to be a real contact's.", "properties": {}}, "notes": ["with one cell, the barrier is that of the arrangement found, and another search could give a different one", "on this polar face the barrier is rough, as the potential's slope in the semiconductor's middle is followed in a straight line to the face", "every interface is clean and at 0 K; the search lets the outer 3 to 4 Å of each crystal mix, which for a reactive metal can take up most or all of the contact, as that may be only 11 Å thick", "the search is short and can miss the lowest arrangement, and the barriers have no image lowering or band bending", "the k-mesh is shifted to leave out the zone's centre, so states at a band's very edge aren't sampled; a negative barrier means that the Fermi level lies in the band, and its size is rough", "VASP supplied the band edges' small steps from the k-mesh to the true extrema, and the spin–orbit shift", "in choosing the cells, any more or less N than a stoichiometric face has was priced at whichever end of the semiconductor's range of chemical potentials favours it least", "the search could add or remove outer atoms, so the element that meets the contact needn't be the one that usually ends this face"], "electron_barrier_eV": 2.43, "hole_barrier_eV": 3.18, "hse06_band_gap_eV": 5.61, "interface_energy_J_per_m2": 1.69, "interface_energy_with_no_reservoir_J_per_m2": 1.89, "values_are": "means over the cells", "cells_without_a_result": 0, "barrier_standard_error_eV": 0.27, "barrier_standard_error_is": "from the 0.27 eV by which such a contact's cells usually scatter", "chemical_potentials_against_the_elements_eV": {"Al": -1.63, "N": -1.63, "Zr": -0.72, "Ni": -0.36, "Ga": -0.72}, "cells": [{"contact_face": "(111)", "contact_strains_percent": [-4.2, -4.2], "area_angstrom2": 58.5, "formula": "Al63Ga16N63Ni28Zr16", "electron_barrier_eV": 2.43, "hole_barrier_eV": 3.18, "interface_energy_J_per_m2": 1.69, "rough_electron_barrier_at_the_opposite_face_eV": 2.59, "k_mesh": [4, 4, 1], "largest_force_eV_per_angstrom": 0.067, "relaxation_settled": true, "thickest_mixed_layer_angstrom": 0.0, "contact_atoms": 60, "contact_atoms_over_3.6_angstrom_from_the_semiconductors": 45, "structure_from_the_learned_potential": {"lattice_angstrom": [[6.212, 5.38, 0.0], [-7.765, 2.69, 0.0], [3.883, 0.478, 37.84]], "species": ["Ni", "Ni", "Ni", "Ni", "Zr", "Zr", "Zr", "Zr", "Ni", "Ga", "Ga", "Ga", "Ni", "Ni", "Ni", "Ga", "Al", "Al", "Al", "Al", "Al", "Al", "Al", "N", "N", "N", "N", "N", "N", "N", "Al", "Al", "Al", "Al", "Al", "Al", "Al", "N", "N", "N", "N", "N", "N", "N", "Al", "Al", "Al", "Al", "Al", "Al", "Al", "N", "N", "N", "N", "N", "N", "N", "Al", "Al", "Al", "Al", "Al", "Al", "Al", "N", "N", "N", "N", "N", "N", "N", "Al", "Al", "Al", "Al", "Al", "Al", "Al", "N", "N", "N", "N", "N", "N", "N", "Al", "Al", "Al", "Al", "Al", "Al", "Al", "N", "N", "N", "N", "N", "N", "N", "Al", "Al", "Al", "Al", "Al", "Al", "Al", "N", "N", "N", "N", "N", "N", "N", "Al", "Al", "Al", "Al", "Al", "Al", "Al", "N", "N", "N", "N", "N", "N", "N", "Al", "Al", "Al", "Al", "Al", "Al", "Al", "N", "N", "N", "N", "N", "N", "N", "Zr", "Zr", "Zr", "Zr", "Ni", "Ni", "Ni", "Ni", "Ga", "Ga", "Ga", "Ga", "Ni", "Ni", "Ni", "Ni", "Zr", "Zr", "Zr", "Zr", "Ni", "Ni", "Ni", "Ni", "Ga", "Ga", "Ga", "Ga", "Ni", "Ni", "Ni", "Ni", "Zr", "Zr", "Zr", "Zr", "Ni", "Ni", "Ni", "Ni", "Ga", "Ga", "Ga", "Ga"], "cartesian_positions_angstrom": [[-1.566, 6.286, -15.443], [-4.714, 3.629, -15.208], [2.289, 4.876, -15.176], [-0.731, 2.237, -15.208], [-3.127, 1.771, -13.908], [-0.157, 4.656, -13.968], [-7.066, 2.933, -14.029], [-3.686, 5.912, -13.974], [1.54, 2.69, -13.392], [-0.701, 2.236, -12.693], [-4.72, 3.667, -12.692], [2.26, 4.852, -12.653], [0.786, 6.75, -12.396], [4.609, 5.401, -12.371], [-2.34, 4.01, -12.412], [-1.565, 6.294, -12.272], [1.553, 2.691, -10.354], [0.024, 5.4, -10.287], [6.186, 5.388, -10.272], [-3.099, 5.347, -10.279], [-4.676, 2.674, -10.232], [-1.557, 2.715, -10.232], [3.128, 5.368, -10.216], [-6.236, 3.603, -9.707], [0.026, 3.601, -9.707], [3.106, 3.552, -9.7], [-1.552, 6.274, -9.64], [-3.12, 3.573, -9.647], [1.57, 6.271, -9.645], [-1.555, 0.916, -9.648], [-6.22, 3.594, -7.762], [3.105, 3.573, -7.758], [0.011, 3.592, -7.762], [-1.552, 6.275, -7.723], [1.552, 6.276, -7.722], [-3.106, 3.587, -7.724], [-1.551, 0.897, -7.722], [1.552, 2.689, -7.183], [-4.667, 2.694, -7.182], [3.107, 5.37, -7.183], [-1.545, 2.695, -7.182], [-7.762, 2.692, -7.175], [-3.109, 5.378, -7.173], [0.002, 5.375, -7.173], [-4.662, 2.691, -5.262], [-3.108, 5.38, -5.259], [-1.549, 2.693, -5.262], [0.001, 5.376, -5.258], [0.003, 0.001, -5.26], [1.553, 2.689, -5.264], [3.108, 5.375, -5.262], [-6.212, 3.586, -4.685], [3.105, 3.585, -4.685], [-3.107, 3.584, -4.691], [-1.553, 6.276, -4.688], [-1.553, 0.897, -4.692], [0.001, 3.585, -4.685], [1.555, 6.275, -4.691], [-6.212, 3.586, -2.781], [3.106, 3.586, -2.781], [-3.106, 3.586, -2.781], [-1.553, 6.276, -2.781], [-1.553, 0.897, -2.781], [0.0, 3.586, -2.781], [1.553, 6.276, -2.781], [-4.659, 2.69, -2.193], [-3.106, 5.38, -2.193], [-1.553, 2.69, -2.193], [0.0, 5.38, -2.193], [0.0, 0.0, -2.193], [1.553, 2.69, -2.193], [3.106, 5.38, -2.193], [-4.659, 2.69, -0.294], [-3.106, 5.38, -0.294], [-1.553, 2.69, -0.294], [0.0, 5.38, -0.294], [0.0, 0.0, -0.294], [1.553, 2.69, -0.294], [3.106, 5.38, -0.294], [-6.212, 3.586, 0.294], [3.106, 3.586, 0.294], [-3.106, 3.586, 0.294], [-1.553, 6.276, 0.294], [-1.553, 0.897, 0.294], [0.0, 3.586, 0.294], [1.553, 6.276, 0.294], [-6.212, 3.586, 2.193], [3.106, 3.586, 2.193], [-3.106, 3.586, 2.193], [-1.553, 6.276, 2.193], [-1.553, 0.897, 2.193], [0.0, 3.586, 2.193], [1.553, 6.276, 2.193], [-4.659, 2.69, 2.781], [-3.106, 5.38, 2.781], [-1.553, 2.69, 2.781], [0.0, 5.38, 2.781], [0.0, 0.0, 2.781], [1.553, 2.69, 2.781], [3.106, 5.38, 2.781], [-4.656, 2.693, 4.672], [-3.103, 5.377, 4.672], [-1.556, 2.69, 4.672], [-0.002, 5.378, 4.672], [0.001, 0.0, 4.673], [1.558, 2.688, 4.672], [3.107, 5.383, 4.671], [-6.209, 3.585, 5.283], [3.113, 3.589, 5.277], [-3.106, 3.587, 5.3], [-1.554, 6.274, 5.282], [-1.553, 0.899, 5.281], [-0.001, 3.579, 5.276], [1.549, 6.28, 5.276], [1.534, 6.29, 7.155], [3.129, 3.599, 7.156], [-0.001, 3.562, 7.155], [-1.555, 0.901, 7.163], [-1.554, 6.27, 7.165], [-6.208, 3.588, 7.167], [-3.107, 3.588, 7.198], [-0.003, 5.348, 7.754], [1.584, 2.702, 7.756], [3.085, 5.402, 7.759], [6.211, 5.378, 7.766], [-3.097, 5.386, 7.814], [-1.553, 2.678, 7.81], [-4.67, 2.693, 7.812], [3.019, 5.453, 9.616], [-0.009, 5.264, 9.611], [1.664, 2.742, 9.613], [6.211, 5.37, 9.644], [-1.562, 2.641, 9.707], [-3.056, 5.407, 9.715], [-4.71, 2.714, 9.711], [-3.114, 3.586, 10.311], [0.046, 3.479, 10.314], [3.174, 3.687, 10.32], [1.44, 6.283, 10.326], [-1.467, 6.284, 10.318], [-6.27, 3.648, 10.314], [-1.567, 0.828, 10.336], [0.451, 2.06, 12.046], [0.008, 6.542, 12.11], [4.094, 4.778, 12.114], [-3.145, 3.582, 12.464], [-5.435, 3.157, 13.542], [-2.361, 5.784, 13.568], [-1.629, 1.815, 13.551], [1.536, 4.498, 13.504], [-0.831, 4.036, 14.171], [2.308, 6.768, 14.272], [3.117, 2.669, 14.226], [6.181, 5.369, 14.059], [0.768, 2.252, 14.611], [-0.027, 6.266, 14.723], [3.841, 4.948, 14.724], [-3.126, 3.59, 15.362], [-5.634, 3.151, 16.134], [-1.422, 1.712, 16.13], [-2.295, 5.976, 16.165], [1.5, 4.44, 15.996], [-0.838, 4.051, 17.299], [3.118, 2.675, 17.276], [2.325, 6.776, 17.144], [6.191, 5.388, 17.56], [-3.129, 3.599, 18.045], [0.767, 2.266, 18.057], [-0.011, 6.287, 18.045], [3.853, 4.944, 18.02], [-5.428, 3.154, 18.759], [-1.59, 1.826, 18.736], [-2.357, 5.824, 18.817], [1.538, 4.508, 18.506], [6.192, 5.432, 20.045], [2.291, 6.647, 19.867], [3.002, 2.787, 19.952], [-0.682, 4.052, 19.954], [-3.117, 3.62, 21.039], [0.761, 2.264, 21.38], [-0.018, 6.305, 21.242], [3.867, 4.954, 21.263], [-5.433, 3.187, 21.791], [-1.564, 1.848, 21.815], [-2.351, 5.828, 21.836], [1.528, 4.487, 21.939]]}, "structure_relaxed_in_r2scan": {"lattice_angstrom": [[6.212, 5.38, 0.0], [-7.765, 2.69, 0.0], [3.889, 0.503, 37.748]], "species": ["Ni", "Ni", "Ni", "Ni", "Zr", "Zr", "Zr", "Zr", "Ni", "Ga", "Ga", "Ga", "Ni", "Ni", "Ni", "Ga", "Al", "Al", "Al", "Al", "Al", "Al", "Al", "N", "N", "N", "N", "N", "N", "N", "Al", "Al", "Al", "Al", "Al", "Al", "Al", "N", "N", "N", "N", "N", "N", "N", "Al", "Al", "Al", "Al", "Al", "Al", "Al", "N", "N", "N", "N", "N", "N", "N", "Al", "Al", "Al", "Al", "Al", "Al", "Al", "N", "N", "N", "N", "N", "N", "N", "Al", "Al", "Al", "Al", "Al", "Al", "Al", "N", "N", "N", "N", "N", "N", "N", "Al", "Al", "Al", "Al", "Al", "Al", "Al", "N", "N", "N", "N", "N", "N", "N", "Al", "Al", "Al", "Al", "Al", "Al", "Al", "N", "N", "N", "N", "N", "N", "N", "Al", "Al", "Al", "Al", "Al", "Al", "Al", "N", "N", "N", "N", "N", "N", "N", "Al", "Al", "Al", "Al", "Al", "Al", "Al", "N", "N", "N", "N", "N", "N", "N", "Zr", "Zr", "Zr", "Zr", "Ni", "Ni", "Ni", "Ni", "Ga", "Ga", "Ga", "Ga", "Ni", "Ni", "Ni", "Ni", "Zr", "Zr", "Zr", "Zr", "Ni", "Ni", "Ni", "Ni", "Ga", "Ga", "Ga", "Ga", "Ni", "Ni", "Ni", "Ni", "Zr", "Zr", "Zr", "Zr", "Ni", "Ni", "Ni", "Ni", "Ga", "Ga", "Ga", "Ga"], "cartesian_positions_angstrom": [[-1.561, 6.27, -15.435], [-4.73, 3.606, -15.192], [2.291, 4.833, -15.13], [-0.725, 2.242, -15.172], [-3.154, 1.757, -13.853], [-0.14, 4.688, -13.954], [-7.086, 2.909, -14.019], [-3.675, 5.861, -13.958], [1.53, 2.684, -13.44], [-0.693, 2.261, -12.67], [-4.755, 3.661, -12.651], [2.278, 4.812, -12.61], [0.788, 6.726, -12.436], [4.639, 5.41, -12.437], [-2.352, 4.014, -12.468], [-1.566, 6.289, -12.256], [1.555, 2.694, -10.366], [0.042, 5.404, -10.313], [6.171, 5.401, -10.302], [-3.105, 5.327, -10.311], [-4.677, 2.66, -10.249], [-1.566, 2.725, -10.254], [3.14, 5.378, -10.242], [-6.238, 3.601, -9.707], [0.026, 3.604, -9.704], [3.111, 3.555, -9.701], [-1.554, 6.275, -9.662], [-3.128, 3.563, -9.627], [1.58, 6.268, -9.623], [-1.558, 0.93, -9.629], [-6.221, 3.595, -7.784], [3.105, 3.574, -7.782], [0.011, 3.592, -7.784], [-1.553, 6.276, -7.762], [1.553, 6.276, -7.736], [-3.107, 3.586, -7.738], [-1.552, 0.9, -7.738], [1.553, 2.69, -7.179], [-4.671, 2.696, -7.169], [3.108, 5.368, -7.171], [-1.542, 2.698, -7.17], [-7.76, 2.69, -7.172], [-3.107, 5.383, -7.17], [-0.003, 5.376, -7.17], [-4.664, 2.693, -5.269], [-3.107, 5.383, -5.27], [-1.548, 2.693, -5.269], [-0.002, 5.377, -5.27], [0.004, 0.0, -5.271], [1.553, 2.69, -5.276], [3.106, 5.374, -5.27], [-6.213, 3.589, -4.678], [3.104, 3.584, -4.679], [-3.106, 3.587, -4.683], [-1.553, 6.277, -4.68], [-1.553, 0.897, -4.684], [0.003, 3.587, -4.678], [1.553, 6.277, -4.684], [-6.212, 3.586, -2.781], [3.106, 3.586, -2.781], [-3.106, 3.586, -2.781], [-1.553, 6.276, -2.781], [-1.553, 0.897, -2.781], [0.0, 3.586, -2.781], [1.553, 6.276, -2.781], [-4.659, 2.69, -2.193], [-3.106, 5.38, -2.193], [-1.553, 2.69, -2.193], [0.0, 5.38, -2.193], [0.0, 0.0, -2.193], [1.553, 2.69, -2.193], [3.106, 5.38, -2.193], [-4.659, 2.69, -0.294], [-3.106, 5.38, -0.294], [-1.553, 2.69, -0.294], [0.0, 5.38, -0.294], [0.0, 0.0, -0.294], [1.553, 2.69, -0.294], [3.106, 5.38, -0.294], [-6.212, 3.586, 0.294], [3.106, 3.586, 0.294], [-3.106, 3.586, 0.294], [-1.553, 6.276, 0.294], [-1.553, 0.897, 0.294], [0.0, 3.586, 0.294], [1.553, 6.276, 0.294], [-6.212, 3.586, 2.193], [3.106, 3.586, 2.193], [-3.106, 3.586, 2.193], [-1.553, 6.276, 2.193], [-1.553, 0.897, 2.193], [0.0, 3.586, 2.193], [1.553, 6.276, 2.193], [-4.659, 2.69, 2.781], [-3.106, 5.38, 2.781], [-1.553, 2.69, 2.781], [0.0, 5.38, 2.781], [0.0, 0.0, 2.781], [1.553, 2.69, 2.781], [3.106, 5.38, 2.781], [-4.658, 2.692, 4.68], [-3.105, 5.377, 4.68], [-1.557, 2.69, 4.68], [-0.002, 5.375, 4.68], [0.0, -0.0, 4.683], [1.558, 2.69, 4.68], [3.103, 5.383, 4.679], [-6.209, 3.588, 5.27], [3.113, 3.591, 5.269], [-3.107, 3.586, 5.284], [-1.553, 6.272, 5.267], [-1.556, 0.898, 5.266], [-0.0, 3.577, 5.268], [1.546, 6.28, 5.268], [1.533, 6.288, 7.166], [3.126, 3.599, 7.168], [0.001, 3.562, 7.166], [-1.559, 0.901, 7.164], [-1.554, 6.266, 7.166], [-6.206, 3.59, 7.17], [-3.11, 3.587, 7.195], [-0.006, 5.35, 7.737], [1.581, 2.698, 7.744], [3.088, 5.403, 7.744], [6.209, 5.377, 7.725], [-3.099, 5.383, 7.783], [-1.557, 2.68, 7.778], [-4.668, 2.694, 7.785], [3.018, 5.45, 9.628], [-0.007, 5.266, 9.62], [1.657, 2.743, 9.631], [6.213, 5.366, 9.61], [-1.559, 2.654, 9.692], [-3.07, 5.406, 9.704], [-4.708, 2.7, 9.708], [-3.116, 3.585, 10.273], [0.038, 3.484, 10.279], [3.174, 3.682, 10.284], [1.442, 6.281, 10.287], [-1.49, 6.288, 10.259], [-6.266, 3.627, 10.262], [-1.548, 0.845, 10.281], [0.345, 1.935, 11.994], [-0.074, 6.632, 12.09], [4.221, 4.77, 12.074], [-3.135, 3.581, 12.433], [-5.416, 3.192, 13.529], [-2.338, 5.758, 13.565], [-1.675, 1.811, 13.547], [1.524, 4.504, 13.454], [-0.845, 4.006, 14.247], [2.277, 6.771, 14.265], [3.132, 2.68, 14.254], [6.18, 5.368, 14.078], [0.781, 2.247, 14.516], [-0.043, 6.25, 14.697], [3.84, 4.957, 14.656], [-3.13, 3.581, 15.332], [-5.624, 3.143, 16.111], [-1.425, 1.692, 16.109], [-2.319, 5.99, 16.148], [1.525, 4.447, 15.943], [-0.812, 4.052, 17.204], [3.122, 2.678, 17.232], [2.343, 6.77, 17.1], [6.198, 5.397, 17.538], [-3.108, 3.611, 18.011], [0.772, 2.269, 18.013], [-0.015, 6.287, 18.008], [3.864, 4.944, 18.022], [-5.426, 3.155, 18.738], [-1.587, 1.828, 18.741], [-2.354, 5.832, 18.85], [1.539, 4.506, 18.46], [6.218, 5.442, 20.012], [2.288, 6.66, 19.795], [2.994, 2.783, 19.905], [-0.672, 4.058, 19.888], [-3.114, 3.625, 20.872], [0.773, 2.273, 21.373], [-0.009, 6.312, 21.176], [3.881, 4.966, 21.171], [-5.42, 3.194, 21.712], [-1.566, 1.862, 21.7], [-2.351, 5.827, 21.722], [1.537, 4.501, 21.845]]}}], "notes_on_the_results": {"notes": ["the search could add or remove atoms at the chemical potentials given, as if from a reservoir, and the interface energy includes what that gained; had the two crystals been their only source, with pure elements left over, the same cells would give 1.89 J/m², or less if those elements reacted in turn"]}, "run_times": ["structure search with the learned potential PET-MAD (186 atoms): 1,282 s on 16 vCPUs (AMD EPYC).", "r²SCAN relaxation in our DFT code (186 atoms): 331 s on 16 vCPUs (Intel Xeon).", "r²SCAN single point in our DFT code (186 atoms): 1,052 s on 16 vCPUs (AMD EPYC)."]}